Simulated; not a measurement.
{"formula": "Li2BaGeSe2S2", "space_group": "C2", "property": "band gap", "method": {"name": "HSE06, without phonons or spin–orbit coupling, but for the values that name the coupling", "program": "dft", "known_error": "In our tests on 150 semiconductors to which it gave 1 to 4 eV, HSE06 missed the measured gap by 0.3 eV on average, and was up to about 1 eV too narrow in ionic ones."}, "notes": ["Coordinates of k are in the reciprocal axes of the conventional cell."], "values": {"band_gap_eV": 2.66, "gap_type": "direct", "valence_top_at": "zone-boundary point k = (1, 0, 0)", "conduction_bottom_at": "zone-boundary point k = (1, 0, 0)", "least_direct_gap_eV": 2.66, "band_gap_with_spin_orbit_eV": 2.65}, "structure": {"cell": {"a": 10.67, "b": 6.833, "c": 6.833, "beta": 128.83}, "sites": [["Li", "4c", 0.2493, 0, 0.2664], ["Ba", "2a", 0, 0.492, 0], ["Ge", "2b", 0, 0.0147, 0.5], ["Se", "4c", 0.1585, 0.8108, 0.8554], ["S", "4c", 0.1605, 0.1971, 0.4711]], "relaxed_in": "r²SCAN", "starting_structure": "a calculated one from the Open Quantum Materials Database"}, "ground_state": {"method": "r²SCAN", "program": "dft", "energy_above_hull_meV_per_atom": 5, "band_gap_eV": 2.08, "magnetic_order": "none"}, "notes_on_the_results": {"notes": ["The gap with spin–orbit coupling is HSE06's, less the 0.01 eV that the coupling takes from the gap in r²SCAN on this structure."]}, "run_times": {"this_property": ["HSE06 single point with band energies (8 atoms, 60 k-points, bands at 4 k-points): 29 s on 16 vCPUs (Intel Xeon).", "r²SCAN+SOC single point with band energies (8 atoms, 60 k-points, with a search for the band edges over many further k-points): 82 s on 16 vCPUs (Intel Xeon).", "Together these used 30 vCPU-minutes.", "Of these, the runs added for a study of the band edges with spin–orbit coupling (methods run: r²SCAN+SOC) used 22 vCPU-minutes.", "A calculation may also rest on runs that weren't added for it."]}}